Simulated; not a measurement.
{"formula": "La2RhAuC", "space_group": "P4/mmm", "property": "orbital make-up of the electronic states", "method": {"name": "r²SCAN, with Löwdin's projections of the states", "program": "our DFT code", "known_error": "In our tests on 61 crystals, our DFT code and VASP agreed within 0.05 eV on a centre and 1 point on a share nine times in ten, but another choice of orbitals often changes a share by 10 to 60% of itself, and typically moves a centre by 0.1 eV, or by 0.3 for an early metal's d and 0.7 for a metal's p."}, "notes": ["Our DFT code projects the states on free atoms' orbitals, made orthogonal by Löwdin's method, and our own script averages over energy, so counts and shares are approximate.", "A shell's centre is the mean energy of the middle 80% of its filled states, over all its element's atoms, and its marks are the means around their 10% and 90% points. Its count includes its share of the bonds, so a formally empty shell has one too.", "Energies are from the Fermi level, and states are counted down to −12 eV, or −17 for La 5d and C 2p. A shell may have gaps between its marks, so its centre is a mean and needn't be a level. Weight in a distant band can pull a mark far out, and the centre too.", "Densities of states are of both spins, and are converged to about 5%, except beside narrow peaks and in dips. Those at the Fermi level are averaged over about 0.1 eV, so beside a steep edge they take in its tail.", "The rest of the states lies in shells that aren't named, such as most elements' outer s, or in no orbital, as between the atoms. Most metals' empty p shells aren't projected on, so their neighbours' counts and shares take in part of that weight.", "The d shell of La is wide enough to take in part of the neighbours' states, so its weight in the filled states and at the Fermi level can be too high.", "The f shell of La is empty in the free atom, so its count is mixed in from other states, and its weight in the filled states and at the Fermi level depends much on the projection.", "These states are calculated without spin–orbit coupling, which would split Au 5d."], "structure": {"cell": {"a": 5.357, "c": 3.87}, "sites": [["La", "2e", 0, 0.5, 0.5], ["Rh", "1a", 0, 0, 0], ["Au", "1c", 0.5, 0.5, 0], ["C", "1b", 0, 0, 0.5]], "relaxed_in": "r²SCAN", "starting_structure": "a calculated one from the Alexandria database"}, "values": {"filled_shells": {"La 5d": {"electrons_per_atom": 2.0, "centre_eV": -2.6, "lower_mark_eV": -6.1, "upper_mark_eV": -0.4}, "La 4f": {"electrons_per_atom": 0.2, "centre_eV": -2.24, "lower_mark_eV": -5.2, "upper_mark_eV": -0.3}, "Rh 4d": {"electrons_per_atom": 8.0, "centre_eV": -2.94, "lower_mark_eV": -5.4, "upper_mark_eV": -1.6}, "Au 5d": {"electrons_per_atom": 9.6, "centre_eV": -4.78, "lower_mark_eV": -5.0, "upper_mark_eV": -4.3}, "C 2p": {"electrons_per_atom": 3.2, "centre_eV": -3.22, "lower_mark_eV": -5.6, "upper_mark_eV": -1.0}}, "states_at_the_fermi_level_per_eV_per_atom": 0.41, "mean_states_per_eV_per_atom_in_ranges_from_the_fermi_level": {"−1.5 to 0 eV": 0.47, "−0.3 to 0 eV": 0.44, "0 to 0.3 eV": 0.49, "0 to 1.5 eV": 0.9}, "shares_at_the_fermi_level_percent": {"La 5d": 49, "Rh 4d": 14, "La 4f": 6, "C 2p": 6, "Au 5d": 2, "the rest": 23}, "states_at_the_fermi_level_per_eV_per_atom_of_its_element": {"La 5d": 0.49, "La 4f": 0.063, "Rh 4d": 0.29, "Au 5d": 0.05, "C 2p": 0.11}}, "ground_state": {"method": "r²SCAN", "program": "our DFT code", "energy_above_hull_meV_per_atom": 67, "magnetic_order": "none"}, "notes_on_the_results": {"notes": ["Within 1.5 eV of the Fermi level the density of states, per eV and atom and averaged over about 0.1 eV, is highest (1.23) at +1.45 eV. Within 1.5 eV of the Fermi level it is lowest (0.39) at +0.05 eV."]}, "run_times": {"this_property": ["Our DFT code, r²SCAN single point with density of states (5 atoms, 441 k-points, 2,448-point k-mesh for the density of states): 30 s on 4 vCPUs (Intel Xeon)."]}}